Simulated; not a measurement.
{"step": "Mo((CH3)3CN)2* → Mo((CH3)3CN)* + (CH3)3CN*", "face": "β-Mo₂N(001)", "about": "Part of a network of reactions for the thermal atomic layer deposition of Mo2N on itself. The slab was cut from the crystal at rev-vdW-DF2's lattice (a = 4.244, c = 7.987 Å), and is 10.3 Å thick, with its lowest 67% of atoms held and Mo and N outermost. In rev-vdW-DF2 it had the lowest surface energy of 12 endings with the film's own formula, of 8 low-index faces that aren't polar, each in its smallest cell. In rev-vdW-DF2's tests of this slab with Cl, CO and an adatom, a finer k-mesh than the energies' moved an energy of adsorption by up to 0.03 eV (1.3%), a wider cell (where the site was the same) by 0.01 eV (0.4%), and more held layers by 0.01 eV (0.6%), where the percentages are of those energies' mean size. In rev-vdW-DF2 3.5% of the bulk crystal's phonon modes are imaginary, down to 125i cm⁻¹, so it may distort, though this slab didn't. By that functional's static energies this ending would take up more N wherever the film is stable, so a lone fragment here binds to a face that would probably be partly covered. Vibrations are taken on a rigid slab, so by the reduced mass the stretch of a bond to one of its N, other than H's, can be a quarter or more too low. The film is taken to be this form of the crystal, though it may grow in another, or be amorphous.", "method": "Plane-wave PAW DFT in our DFT code. rev-vdW-DF2 made the structures and vibrations, from starts that learned potentials proposed, and r²SCAN+rVV10, optB88-vdW and RPBE are single points on those structures. optB88-vdW is close kin to rev-vdW-DF2, so their agreement shows little, and RPBE has no dispersion, so it binds large fragments too weakly. A star marks what is adsorbed. Each fragment is alone in its cell on a clean face, where a film that grows is crowded and rough. Energies are electronic, with no zero-point energy unless they say so. The slab is Mo108N54, with its lowest 108 atoms held, in a cell of 1.62 nm² by 30 Å, with a dipole correction. Its k-mesh is 2×2 shifted for structures and 2×2 shifted for energies, which are extrapolated from a Gaussian smearing of 0.2 eV. Each energy had a search for lower electronic states. rev-vdW-DF2's also tested for a magnet, and the other methods have spin only where it found one. Wavenumbers are with the slab held still, so by the reduced mass the stretch of a bond to one of its atoms is too low, by up to about half where that atom is much the lighter. Reactants and products are each at their lowest found, and apart, from runs that aren't among those timed here. Atoms count as bonded within 1.22 times the sum of their covalent radii plus 0.1 Å, and hollows of different stacking aren't told apart.", "search": "The learned potential PET-MAD began 18 scans and 40 guesses with the bonds half made, and refined the lowest, which it also tried at 24 other places. Another learned potential climbed from 32 copies of the lowest tops. DFT tried 3 of the lowest paths, and a lower one may exist. Moves between sites and conformers are taken to be faster than the step. One calculator jumped between all these structures, which is the likely cause of any warning on its trajectory's energy.", "known_errors": ["Against 15 barriers of small molecules on Ru, Rh, Ir and NiAl, derived from measurements (three are those of functionals that match molecular beams, one of them RPBE), the mean absolute error was 0.41 eV (46% of the mean size) in rev-vdW-DF2, 0.50 (55%) in r²SCAN+rVV10, 0.35 (39%) in optB88-vdW and 0.16 (18%) in RPBE. On average rev-vdW-DF2 put the 7 from the gas 0.56 eV (77%) too low, the 5 splittings on the surface 0.29 eV (31%) too low and the 3 recombinations 0.28 eV (22%) too high. In rev-vdW-DF2, 29 differences between them of over 0.2 eV (0.87 on average) were 58% off, and 86% had the right sign. So rev-vdW-DF2 missed our pass mark (0.2 eV and 25%, with differences under 50% off and 85% right in sign). RPBE met it. Trends between faces are barely tested. No measured case had a halogen, a precursor or a large ligand, or was on Mo or a silicide.", "In all 26 whole reactions that were checked against tabulated enthalpies (of metal halides, carbonyls and RuO₄), all four methods put the way from the gaseous precursor to the film too far uphill, by a mean 1.6 to 1.9 eV a molecule (47% to 57% of the mean size). Their spread doesn't show this error, and how it's shared among the steps is unknown.", "A random 162 steps were searched again on PET-MAD alone, about three times as hard and from another seed. In rev-vdW-DF2 its top was over 0.1 eV lower (about 14% of a typical barrier) in 24, and that much higher in 11. Only 10 of the lower ones were converged saddles that lead to the products, and those were at most 0.5 eV lower.", "As a test of the program alone, VASP made r²SCAN+rVV10 single points on the same structures for 1099 steps of smaller fragments without spin. Its barriers differed from our DFT code's by a mean 0.004 eV (0.6% of their mean size), and by at most 0.03."], "outcome": "The top is a saddle that was converged on DFT's forces, with a negative curvature along its mode. DFT relaxations from its two sides gave the structures before and after it. Those could stop at 0.05 eV/Å, so either may be a shelf and no true minimum.", "top_above_the_reactants_eV": {"rev-vdW-DF2": 1.78, "r²SCAN+rVV10": 1.86, "optB88-vdW": 1.71, "RPBE": 1.78, "range": "0.15 eV, 8% of their mean size (0.15 eV without RPBE)"}, "reaction_energy_eV": {"rev-vdW-DF2": 1.2, "r²SCAN+rVV10": 1.44, "optB88-vdW": 1.23, "RPBE": 1.34, "range": "0.24 eV, 18% of their mean size (0.24 eV without RPBE)", "signs": "agree"}, "rates": {"about": "By transition-state theory, at kT/h over the highest in free energy of the top and the two sides, with no tunnelling, diffusion or count of equivalent paths. Where two fragments meet, a constant is per site, and is to be multiplied by both coverages. The adsorbate's atoms vibrate harmonically on a rigid slab, with imaginary modes and those under 50 cm⁻¹ raised to that, which understates the entropy of what is loosely bound.", "°C": [200, 300, 400], "forward": {"rev-vdW-DF2_zero_point_change_to_the_top_eV": -0.03, "rev-vdW-DF2_prefactor_over_the_top_at_300_°C_per_s": "1.0e+13", "log10_rate_constant_per_s": {"rev-vdW-DF2": [-5.6, -2.3, 0.0], "r²SCAN+rVV10": [-6.5, -3.0, -0.6], "optB88-vdW": [-4.9, -1.7, 0.5], "RPBE": [-5.7, -2.4, -0.1], "range": [1.6, 1.3, 1.1], "range_without_RPBE": [1.6, 1.3, 1.1]}}, "backward": {"rev-vdW-DF2_zero_point_change_to_the_top_eV": -0.03, "rev-vdW-DF2_prefactor_over_the_top_at_300_°C_per_s": "2.8e+12", "log10_rate_constant_per_s": {"rev-vdW-DF2": [6.5, 7.6, 8.3], "r²SCAN+rVV10": [8.2, 8.9, 9.5], "optB88-vdW": [7.6, 8.4, 9.0], "RPBE": [8.0, 8.8, 9.3], "range": [1.7, 1.3, 1.2], "range_without_RPBE": [1.7, 1.3, 1.2]}}}, "in_rev-vdW-DF2": {"apart": {"Mo((CH3)3CN)2*": "Mo to 4 Mo; N to 1 Mo (×2)", "Mo((CH3)3CN)*": "Mo to 4 Mo; N to 1 Mo", "(CH3)3CN*": "N to 4 Mo"}, "along_the_path": {"before": {"eV_against_the_top_on_the_structures_mesh": -1.62, "parting_Mo1–N15_Å": 1.92, "bonded": "Mo to 4 Mo; N to 1 Mo (×2)"}, "top": {"eV_against_the_top_on_the_structures_mesh": 0.0, "parting_Mo1–N15_Å": 2.8, "bonded": "Mo to 4 Mo; N to 2 Mo; N to 1 Mo"}, "after": {"eV_against_the_top_on_the_structures_mesh": -0.67, "parting_Mo1–N15_Å": 4.06, "bonded": "Mo to 5 Mo; N to 4 Mo; N to 1 Mo"}}, "at_the_top": {"bonds_to_the_slab_Å": {"Mo1–Mo(s)": [2.38, 2.68, 2.82, 3.16], "N15–Mo(s)": [2.01, 2.3], "N29–Mo(s)": [2.01]}, "own_bonds_Å": {"C2–C6": 1.53, "C6–C7": 1.54, "C6–C11": 1.54, "C6–N15": 1.47, "C16–C20": 1.54, "C20–C21": 1.54, "C20–C25": 1.54, "Mo1–N29": 1.92, "C20–N29": 1.47}, "bader_charge_e": -1.09, "bader_charges_e": {"Mo1": 0.6, "C2": 0.01, "C6": 0.37, "C7": 0.01, "C11": -0.01, "N15": -1.15, "C16": 0.01, "C20": 0.37, "C21": 0.01, "C25": 0.02, "N29": -1.12}, "work_function_eV": {"clean": 4.16, "with_it": 3.49}, "d_band_centre_of_the_bonded_atoms_when_clean_eV": -0.3, "largest_move_of_a_slab_atom_Å": 0.31, "wavenumbers_cm-1": "84i 47 49 60 67 77 96 113 139 180 195 201 221 231 241 251 271 284 294 310 336 351 355 370 385 458 478 488 502 524 639 763 771 863 887 888 892 908 924 941 973 979 993 998 1007 1132 1159 1172 1186 1194 1196 1292 1317 1321 1326 1348 1354 1404 1407 1408 1414 1416 1419 1428 1431 1438 1441 1446 1449 2777 2835 2853 2885 2886 2908 2951 2954 2961 2964 2969 2976 2995 3001 3002 3007 3010 3014", "structure_Å": "Mo1 0.00 0.00 1.56; C2 0.34 -4.65 3.05; H3 1.42 -4.47 3.04; H4 0.03 -5.01 4.04; H5 0.13 -5.45 2.32; C6 -0.42 -3.36 2.67; C7 -0.20 -2.31 3.77; H8 0.87 -2.06 3.84; H9 -0.55 -2.66 4.76; H10 -0.78 -1.40 3.54; C11 -1.93 -3.67 2.59; H12 -2.50 -2.76 2.35; H13 -2.11 -4.46 1.83; H14 -2.31 -4.08 3.54; N15 0.11 -2.80 1.42; C16 0.81 3.63 3.04; H17 0.68 4.32 2.18; H18 1.76 3.08 2.91; H19 0.87 4.23 3.96; C20 -0.38 2.65 3.10; C21 -0.21 1.71 4.30; H22 -1.07 1.02 4.37; H23 -0.14 2.27 5.24; H24 0.72 1.12 4.20; C25 -1.69 3.44 3.23; H26 -1.79 4.14 2.38; H27 -2.56 2.76 3.22; H28 -1.71 4.03 4.16; N29 -0.41 1.85 1.87; Mo(s) 1.52 0.25 -0.25; Mo(s) -2.56 0.23 -0.27; Mo(s) -0.55 2.21 -0.10; Mo(s) -0.69 -1.91 -0.20; Mo(s) 1.39 -3.84 -0.18"}}, "notes": ["Whatever has over nine atoms other than H is in a wider cell than the rest. Each energy is taken against its own cell's clean slab."], "doubts": ["Some of these results are doubtful; see the notes after them."], "notes_on_the_results": {"doubts": ["Mo((CH3)3CN)2* had the program's warning on its electronic state: density in vacuum.", "Mo((CH3)3CN)* had the program's warning on its electronic state: density in vacuum."]}, "run_times": ["a search for a fragment's poses with the learned potential PET-MAD (191 atoms): 2,563 s on 16 vCPUs (Intel Xeon).", "a search for a step's saddles with the learned potential PET-MAD (191 atoms): 3,371 s on 16 vCPUs (Intel Xeon).", "rev-vdW-DF2 search for a saddle and its ends in our DFT code, with the learned potential PET-MAD choosing the steps, 2 runs (191 atoms): 4,768 to 21,037 s each on 16 vCPUs (AMD EPYC, Intel Xeon).", "rev-vdW-DF2 relaxation of a slab in our DFT code (162 atoms): 446 s on 16 vCPUs (Intel Xeon).", "rev-vdW-DF2 single point on a slab in our DFT code, with a search for lower electronic states, 3 runs (162 to 191 atoms): 199 to 798 s each on 16 vCPUs (AMD EPYC, Intel Xeon).", "r²SCAN+rVV10 single point on a slab in our DFT code, with a search for lower electronic states, 2 runs (162 to 191 atoms): 519 to 1,113 s each on 16 vCPUs (Intel Xeon).", "optB88-vdW single point on a slab in our DFT code, with a search for lower electronic states, 2 runs (162 to 191 atoms): 121 to 138 s each on 16 vCPUs (AMD EPYC).", "RPBE single point on a slab in our DFT code, with a search for lower electronic states, 2 runs (162 to 191 atoms): 101 to 158 s each on 16 vCPUs (AMD EPYC, Intel Xeon).", "searches for saddles and their ends with a learned potential, and not DFT (191 atoms): 35 s on one shared H100.", "rev-vdW-DF2 force constants of an adsorbate by finite differences in our DFT code, 5 runs (191 atoms): 1,977 to 3,254 s each on 16 vCPUs (AMD EPYC, Intel Xeon)."]}